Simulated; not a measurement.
{"property": "core-level binding energies and their shifts (XPS)", "surface": "bare monoclinic ZrO₂(-111)", "species": "EtOH (ethanol), adsorbed whole. Its O is bonded to 1 Zr of the surface. It donates 1 hydrogen bond.", "structure_from": "r²SCAN+rVV10 in our DFT code relaxed it, after a search with a learned potential. It's the lowest structure found in which the adsorbate stays whole, and its reactions, which may lead lower, weren't searched for. In that functional it lies at -1.50 eV from the clean slab and the free adsorbate.", "series": ["Core levels after adsorption of water and the alcohols, ROH, on bare monoclinic ZrO₂(-111), changing the group R", "Core levels after adsorption of ethyl compounds, EtX, on bare monoclinic ZrO₂(-111), changing the head group X", "Core levels after adsorption of EtOH on bare oxides, changing the oxide", "Core levels after adsorption of EtOH on monoclinic ZrO₂(-111), changing how the surface is ended"], "slab": "The slab was cut from the bulk crystal, with 3 trilayers, of which the lowest is held. Its back is bare and relaxed. Here its cell has 73 O, 36 Zr, 2 C and 6 H in all, on 1.33 nm², which makes 0.75 of the added species per nm².", "definition": "A binding energy is the energy that takes one electron out of that atom's core shell, with the other electrons relaxed and the nuclei held, as in the main line of an X-ray photoelectron spectrum (XPS). It counts from the clean face's vacuum level, with the substrate's own lines held where they are on the clean face, as spectra are aligned in practice. A measured spectrum counts from the sample's Fermi level, and so lies several eV lower, so it's the distances between the lines here, the substrate's included, that compare with one. A shift is this line less the other, so that a positive one is a higher binding energy. Its initial-state part is the change in the depth of the shell's Kohn–Sham level without a hole, and its final-state part is the rest, which is negative where the hole is better screened. Satellites, multiplets and vibrations are left out.", "method": "Plane-wave PAW DFT in VASP 6.6.1, in r²SCAN, HSE06 and PBEsol, all on that one structure, with a cutoff of 450 eV, real-space projectors, Gaussian smearing of 0.05 eV, the Γ point, and the Coulomb kernel cut off across the vacuum. The PAW files are O, Zr_sv, C and H. Each energy is the difference of two self-consistent total energies, with and without the hole (ΔSCF). The hole is spherical and has no spin, and the rest of the core is frozen. The runs have no spin. The electron leaves the slab. Our own classical correction turns the thin slab, with a hole in every cell, into a thick solid with one hole. It treats the hole as a charge in a layered dielectric (after Komsa and Pasquarello, Phys. Rev. Lett. 110, 095505, 2013), whose permittivity is the slab's own answer to a field in r²SCAN. With a hole the bands' fillings are held, with few or no empty bands, so VASP's warnings of too few bands and of their order are expected. The energy is minimised until a step gains under 3 meV, or for at most 16 steps (twice, if those still gain over 30), in PBEsol from the ground state's orbitals, and then in each other functional from the last one's. That aims at the state which grows out of the ground state, though where the hole pulls an empty level down, electrons can drift into it. Charges are Bader's, from critic2, and count the hole's own. They're only a rough guide to a shift, since a hole makes its atom's basin swell, and the border between two atoms of one element moves easily. So a species' gain of Bader electrons overstates what the hole draws from the slab, most of all where its atom is bonded to the surface. A bond here is a distance within about 0.4 Å of the sum of two covalent radii.", "scale": "The calculation gives only differences, so each functional is made to match one measured line of each element, which no shift depends on: O 1s at 539.9 eV in H2O gas (as given by Ozaki et al., 2016); C 1s at 290.84 eV in CH4 gas (as given by Wang and Chong, 2025); Zr 3d5/2 at 178.8 eV from the Fermi level in zirconium (as given by the X-Ray Data Booklet), with HSE06 made to match r²SCAN on ZrCl4 gas instead. ", "known_errors": "Our lab check was on OH, water and small molecules on oxides, half of them on TiO₂. r²SCAN missed 14 measured shifts between two lines of one element in one sample by 0.30 eV on average, or 11% of their mean size (HSE06 by 0.31 eV and PBEsol by 0.29 eV), and by 1.1 at most, and had the right sign in 14 of the 14 of 0.2 eV or more. It missed 4 distances between lines of unlike elements by 0.34 eV on average, or 0.16% (HSE06 by 0.26 eV and PBEsol by 0.53 eV), and by 0.5 at most. That met our own marks. It had no case like this one, with such a species on this sort of substrate, so these values' errors may be larger. A transition metal's own line in a compound is less sure: r²SCAN missed 6 measured shifts of Ti, Cr, Fe and Co between gases by 0.45 eV on average, or 18% (HSE06 by 0.30 eV). The scale of Zr is set in a metallic crystal, and carries over to other materials less well. On such scales r²SCAN's binding energies of gases were off from measurements by -0.1 to +0.1 eV for Sn, -1.2 to -0.3 eV for Ti, -1.1 to -0.3 eV for Cr, +0.3 to +0.4 eV for Fe and +0.2 to +0.9 eV for Co (at most 0.3%), and no other element was tested. A distance between such a line and another element's has that error too, and shifts between like compounds should be surer. On the molecules by which we chose the PAW files, r²SCAN's shifts differed on average from those of all-electron PySCF, whose whole core relaxes, by 0.03 eV for O (2%; 8 molecules; 0.05 eV in the final-state part alone), 0.05 eV for C (1%; 10 molecules; 0.03 eV in the final-state part alone) and 0.05 eV for Zr (2%; 4 molecules; 0.05 eV in the final-state part alone). In tests on a few insulators and semiconductors, a line moved by 0.03 eV on average and 0.16 at most with the holes twice as far apart, at the same coverage (21 holes, in PBEsol); by 0.03 eV on average and 0.10 at most with a thicker slab (9 holes, in PBEsol); by 0.01 eV on average and 0.08 at most with a finer k-mesh (15 holes, in PBEsol); by 0.03 eV on average and 0.13 at most with a cutoff of 600 eV and exact projectors (9 holes, in r²SCAN). Between our thin slabs of one compound, the distance of the substrate's own lines from each other varies by up to about 0.4 eV (0.7 in SrTiO₃). No shift of a surface species from a free molecule was checked against measurements, and such a one also has the error of the face's vacuum level. The lines are for this coverage, and include the field of the species in the other cells. In three PBEsol tests outside metals, a quarter of the coverage moved a line by 0.14 to 0.37 eV, or 14 to 27% of the species' change to the vacuum level. A line also depends on its structure: bonds 0.02 Å shorter moved one molecule's Hf 4f by 0.22 eV.", "substrate": {"about": "Its own lines are of a hole on one atom near the clean slab's middle, which is only 4 Å under its outermost atoms, moved by their initial-state shifts to the mean of that element's atoms there.", "binding_energy_eV": {"Zr 3d5/2": {"r²SCAN": 186.73, "HSE06": 186.76, "PBEsol": 186.43}, "O 1s": {"r²SCAN": 535.15, "HSE06": 535.18, "PBEsol": 535.34}}, "standard_deviation_of_those_atoms'_levels_in_r²SCAN_eV": {"Zr": 0.09, "O": 0.29}, "electronic_permittivity_in_the_slab's_middle_in_r²SCAN": 4.9, "change_of_the_vacuum_level_from_the_clean_face's_in_r²SCAN_eV": -0.45}, "lines": [{"line": "O 1s", "atom": "O1", "which_is": "O in EtOH, bonded to H and C, and to Zr of the surface", "atoms_like_it_with_itself": 1, "bond_lengths_ang": {"H": [1.04], "C": [1.43], "surface Zr": [2.26]}, "hydrogen_bonds": ["donated to O, 1.51 Å from the H"], "height_over_the_clean_face's_outermost_heavy_atom_ang": 0.7, "binding_energy_eV": {"r²SCAN": 537.7, "HSE06": 537.7, "PBEsol": 537.75}, "shifts": [{"from": "the substrate's own line", "eV": {"r²SCAN": 2.55, "HSE06": 2.52, "PBEsol": 2.41}, "initial-state_part_in_r²SCAN_eV": 1.19, "final-state_part_in_r²SCAN_eV": 1.36}, {"from": "free EtOH's O bonded to H and C", "eV": {"r²SCAN": -1.07, "HSE06": -1.06, "PBEsol": -1.08}, "initial-state_part_in_r²SCAN_eV": 1.19, "final-state_part_in_r²SCAN_eV": -2.26}], "in_r²SCAN": {"bader_charge_without_and_with_the_hole_e": [-1.28, -0.77], "species'_gain_of_bader_electrons_with_the_hole": 0.21, "correction_for_the_hole's_images_already_included_eV": 2.47}}, {"line": "C 1s", "atom": "C2", "which_is": "C in EtOH, bonded to 2 H, O and C", "atoms_like_it_with_itself": 1, "bond_lengths_ang": {"H": [1.09, 1.09], "O": [1.43], "C": [1.51]}, "height_over_the_clean_face's_outermost_heavy_atom_ang": 1.9, "binding_energy_eV": {"r²SCAN": 291.82, "HSE06": 291.88, "PBEsol": 291.77}, "shifts": [{"from": "free EtOH's C bonded to 2 H, O and C", "eV": {"r²SCAN": -0.52, "HSE06": -0.5, "PBEsol": -0.59}, "initial-state_part_in_r²SCAN_eV": 0.89, "final-state_part_in_r²SCAN_eV": -1.41}], "in_r²SCAN": {"bader_charge_without_and_with_the_hole_e": [0.51, -0.57], "species'_gain_of_bader_electrons_with_the_hole": 0.15, "correction_for_the_hole's_images_already_included_eV": 2.65}}, {"line": "C 1s", "atom": "C3", "which_is": "C in EtOH, bonded to 3 H and C", "atoms_like_it_with_itself": 1, "bond_lengths_ang": {"H": [1.09, 1.09, 1.09], "C": [1.51]}, "height_over_the_clean_face's_outermost_heavy_atom_ang": 2.4, "binding_energy_eV": {"r²SCAN": 290.39, "HSE06": 290.42, "PBEsol": 290.35}, "shifts": [{"from": "free EtOH's C bonded to 3 H and C", "eV": {"r²SCAN": -0.35, "HSE06": -0.33, "PBEsol": -0.42}, "initial-state_part_in_r²SCAN_eV": 0.89, "final-state_part_in_r²SCAN_eV": -1.24}], "in_r²SCAN": {"bader_charge_without_and_with_the_hole_e": [0.03, -1.09], "species'_gain_of_bader_electrons_with_the_hole": 0.1, "correction_for_the_hole's_images_already_included_eV": 2.74}}, {"line": "Zr 3d5/2", "atom": "Zr4", "which_is": "surface Zr bonded to 6 O, and to O of the species", "atoms_like_it_with_itself": 1, "bond_lengths_ang": {"O": [2.11, 2.13, 2.13, 2.14, 2.16, 2.22], "species O": [2.26]}, "height_over_the_clean_face's_outermost_heavy_atom_ang": -1.3, "binding_energy_eV": {"r²SCAN": 186.78, "HSE06": 186.83, "PBEsol": 186.46}, "shifts": [{"from": "the substrate's own line", "eV": {"r²SCAN": 0.05, "HSE06": 0.07, "PBEsol": 0.04}, "initial-state_part_in_r²SCAN_eV": -0.03, "final-state_part_in_r²SCAN_eV": 0.08}], "in_r²SCAN": {"bader_charge_without_and_with_the_hole_e": [2.65, 2.7], "correction_for_the_hole's_images_already_included_eV": 2.16}}], "agreement_of_the_functionals": {"shifts_whose_sign_they_agree_on": 4, "shifts_whose_sign_they_disagree_on": 0, "other_shifts_within_0.1_eV_of_zero_in_one_or_more": 1, "their_mean_span": "0.08 eV, or 8% of the shifts' mean size"}, "clean_face's_top_atoms'_binding_energies_in_r²SCAN_eV": ["O bonded to 2 Zr, 0.0 Å deep: 534.21", "Zr bonded to 6 O, 1.4 Å deep: 186.75", "O bonded to 3 Zr, 0.4 Å deep: 534.88", "Zr bonded to 7 O, 1.4 Å deep: 186.50", "O bonded to 4 Zr, 2.1 Å deep: 535.05", "O bonded to 3 Zr, 0.9 Å deep: 534.73", "O bonded to 3 Zr, 2.5 Å deep: 534.99"], "structure": {"about": "In Å, with z along the outward normal. The atoms with lines are numbered, and the rest of the species and the slab's nearest atoms follow.", "cell_ang": [[11.97, 0.0, 0.0], [-4.981, 11.115, 0.0], [0.0, 0.0, 23.0]], "atoms": ["O1 0.00 0.00 0.00", "C2 0.82 -0.06 1.17", "C3 1.08 1.34 1.67", "Zr4 0.42 0.81 -2.06", "H 0.14 1.85 1.91", "H 1.59 1.93 0.91", "H 1.70 1.32 2.56", "H 1.77 -0.56 0.93", "H 0.30 -0.66 1.92", "H -0.49 -0.90 -0.18", "O -1.21 -2.12 -0.71", "O -1.61 0.24 -2.04", "O 1.61 2.40 -2.84", "O 0.85 -1.18 -2.67", "O -0.73 2.60 -1.74", "O 2.42 0.41 -1.35", "O 0.05 0.76 -4.25", "Zr -2.83 -1.38 -1.68", "Zr -0.16 -3.12 -2.18", "O 2.38 4.23 -1.17", "Zr 3.53 2.31 -1.65", "Zr 2.92 -1.64 -1.90", "O 1.70 -3.18 -1.16", "Zr 1.19 -1.08 -4.77", "Zr -2.75 2.04 -1.92", "Zr 1.35 2.37 -5.01", "Zr 0.49 4.29 -2.14", "O 2.49 0.50 -4.94"]}, "run_times": ["the ground state of a slab in VASP, in PBEsol and then r²SCAN and then HSE06, with its answer to a field (117 atoms): 3,610 s on 16 vCPUs (AMD EPYC).", "a core hole of a slab in VASP, in PBEsol and then r²SCAN and then HSE06, 4 runs (117 atoms): 1,232 to 1,822 s each on 16 vCPUs (AMD EPYC, Intel Xeon)."]}